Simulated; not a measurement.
{"formula": "Li2UO4", "space_group": "Pnma", "property": "Seebeck coefficient against doping and temperature", "of": {"carriers": "electrons"}, "method": {"name": "Boltzmann equation at a constant relaxation time, on r²SCAN's bands with spin–orbit coupling", "program": "The DFT code and BoltzTraP2 26.3.1", "known_error": "In our only tests with gaps over 1 eV in r²SCAN, on three oxides and TiCoSb, whose gaps reach 2.2 eV, it fell short of all 14 measured coefficients, typically by a third. Our checks add no k-points between the lines that a note describes, so a value can occasionally be off by several times what they show, above all where many bands cross near an edge, as in a supercell."}, "notes": ["Each mass is that of one parabolic band with as many electrons and the same conductivity or Seebeck coefficient.", "While one sign of carrier conducts, the coefficient depends on how the relaxation time changes with energy, and not on its length. The second set of values has scattering in proportion to the density of states, which in doped crystals missed measurements by more, nearly always falling short, and sometimes had the wrong sign.", "Doping only moves the Fermi level in the static crystal's bands, which is crude at 10²¹ per cm³. Phonon drag and polarons are left out, and whether the crystal can be so doped or so heated isn't calculated.", "The remaining notes are on the crystal's structure and ground state.", "Where empty 5f levels set the gap, that in r²SCAN can be far narrower than a hybrid functional's, and we haven't tested it against measurement.", "With spin–orbit coupling a gap in r²SCAN is usually too narrow, so it needn't be nearer the real one than the gap without."], "caution": "Some of these results are doubtful; see the notes after them.", "values": {"net_doping_per_cm3": [1e+18, 1e+19, 1e+20, 1e+21], "seebeck_coefficient_microvolt_per_K": {"300 K": [-824, -626, -427, -226], "600 K": [-849, -651, -452, -251], "900 K": [-856, -668, -469, -268]}, "seebeck_coefficient_with_scattering_by_density_of_states_microvolt_per_K": {"300 K": [-805, -606, -408, -206], "600 K": [-839, -641, -442, -241], "900 K": [-831, -686, -488, -290]}, "seebeck_coefficient_by_axis_microvolt_per_K": {"a": {"300 K": [null, null, null, null], "600 K": [null, null, null, null], "900 K": [null, null, null, null]}, "b": {"300 K": [-815, -616, -418, -216], "600 K": [-842, -643, -445, -243], "900 K": [-850, -666, -468, -267]}, "c": {"300 K": [-833, -634, -436, -236], "600 K": [-855, -656, -458, -257], "900 K": [-861, -669, -470, -269]}}, "conductivity_over_relaxation_time_1e18_per_ohm_m_s": {"300 K": [0.0011, 0.011, 0.11, 1.0], "600 K": [0.00052, 0.0052, 0.052, 0.49], "900 K": [0.00034, 0.0033, 0.033, 0.32]}, "conductivity_over_relaxation_time_by_axis_1e18_per_ohm_m_s": {"a": {"300 K": [null, null, null, null], "600 K": [null, null, null, null], "900 K": [null, null, null, null]}, "b": {"300 K": [0.0016, 0.016, 0.15, 1.4], "600 K": [0.00067, 0.0067, 0.067, 0.63], "900 K": [0.00043, 0.0042, 0.042, 0.4]}, "c": {"300 K": [0.0018, 0.018, 0.18, 1.7], "600 K": [0.00088, 0.0088, 0.087, 0.83], "900 K": [0.00058, 0.0057, 0.057, 0.55]}}, "undoped_seebeck_coefficient_microvolt_per_K": {"900 K": 967}, "undoped_seebeck_coefficient_with_scattering_by_density_of_states_microvolt_per_K": {"900 K": 1104}, "undoped_seebeck_coefficient_by_axis_microvolt_per_K": {"a": {"900 K": 1206}, "b": {"900 K": 1024}, "c": {"900 K": 856}}, "undoped_conductivity_over_relaxation_time_1e18_per_ohm_m_s": {"900 K": 8.2e-05}, "undoped_conductivity_over_relaxation_time_by_axis_1e18_per_ohm_m_s": {"a": {"900 K": 7.1e-06}, "b": {"900 K": 0.00015}, "c": {"900 K": 9.1e-05}}, "undoped_carriers_of_each_sign_per_cm3": {"900 K": 1.9e+16}, "fermi_level_above_the_conduction_band_bottom_eV": {"300 K": [-0.21, -0.16, -0.09, -0.03], "600 K": [-0.47, -0.35, -0.23, -0.11], "900 K": [-0.73, -0.55, -0.37, -0.19]}, "conductivity_mass_in_electron_masses": {"300 K": [25, 25, 26, 27], "600 K": [54, 54, 55, 58], "900 K": [84, 84, 85, 89]}, "seebeck_mass_in_electron_masses": {"300 K": [13, 13, 13, 12], "600 K": [7.9, 7.9, 7.8, 7.4], "900 K": [6.0, 6.0, 5.9, 5.7]}, "highest_power_factor_over_relaxation_time_1e10_W_per_m_K2_s": {"300 K": 5.3, "600 K": 3.1, "900 K": 2.3}, "doping_at_that_power_factor_per_cm3": {"300 K": 1e+21, "600 K": 1e+21, "900 K": 1e+21}, "seebeck_coefficient_at_that_power_factor_microvolt_per_K": {"300 K": -226, "600 K": -251, "900 K": -268}, "gap_of_these_bands_eV": 1.95}, "structure": {"cell": {"a": 10.513, "b": 6.061, "c": 5.11}, "sites": [["Li", "4a", 0, 0, 0], ["Li", "4c", 0.0746, 0.25, 0.4566], ["U", "4c", 0.262, 0.25, 0.0114], ["O", "4c", 0.1033, 0.25, 0.8212], ["O", "4c", 0.413, 0.25, 0.2201], ["O", "8d", 0.1636, 0.0142, 0.2653]], "relaxed_in": "r²SCAN", "starting_structure": "a measured one from the Crystallography Open Database"}, "ground_state": {"method": "r²SCAN", "program": "dft", "energy_above_hull_meV_per_atom": 0, "magnetic_order": "none"}, "notes_on_the_results": {"notes": ["Those differ slightly, which adds to the error of any difference between the runs, and can by itself fail a check.", "The undoped crystal's own electrons and holes change the coefficient by 10 μV/K or more up to 10¹⁸ per cm³ at 900 K, and the second set's often at heavier doping and lower temperature too. Those values hang on the gap, and on giving electrons and holes the same relaxation time. r²SCAN usually makes a gap too narrow.", "The electrons are so heavy that they may hop rather than move in bands, which the calculation assumes.", "The bands have a gap of 1.95 eV, against a gap of 2.36 eV without spin–orbit coupling. r²SCAN puts empty f bands too low and filled ones too high, so these results would be unreliable if the narrow f bands of U lay near a band edge, which this calculation doesn't tell.", "Within 0.3 eV of their bottom, the conduction bands have minima at the zone-boundary point k = (0.5, 0.5, 0.5) (one valley, shared by 4 bands). Here k is in the reciprocal axes of the conventional cell. Valleys with a barrier of under 15 meV between them count as one. Where two bands cross, the interpolation can make the crossing look like a valley.", "The electrons are so heavy that their band is probably the f band of U, so these values are unreliable.", "The sums count the calculated bands' states within 1.2 eV of the band edges, with BoltzTraP2's limit on the Fermi function's argument (fd._FD_XMAX) set to 60. For the second set, our script finds the mean squared velocity at each energy in bins of 0.005 meV, on up to eight randomly shifted k-meshes.", "BoltzTraP2 interpolated the bands from 161 k-points that symmetry leaves distinct, and misses further points near the edges by about 1 meV. The crystal's lattice planes lie up to 10.5 Å apart, so each k-point near a band edge was put on a line of 12 across the zone, at right angles to those planes. As a check, the sums were repeated with lines of half as many, and with a Fourier series that is smoother from one line to the next, each time with other random shifts. That changes the given tables of Seebeck coefficients and conductivities by 4% or less, with a coefficient's size taken as at least 86 μV/K and at most 500. Any that it changes by over 5%, or doesn't give, is null, as is an axis's coefficient wherever its conductivity is. So is any mass or power factor that rests on one, or itself changes by over 10%, or whose best doping isn't settled.", "The undoped values hang on the gap, and the coefficient above all on the assumption that electrons and holes have the same relaxation time. At 900 K they hold only for a perfect crystal, since a real one's defects can outnumber so few carriers. At 300 and 600 K so few carriers cross the gap that they aren't given.", "The values without an axis are for grains of all orientations side by side. It can conduct under 5% as well along a as it does at best, so the coefficient there is of little use.", "The highest power factor is sought among the dopings of 10¹⁷ to 10²¹ per cm³ that give the coefficient the carriers' own sign, and leave the Fermi level within 0.5 eV of the gap. At 300, 600 and 900 K it is still rising at one of those limits."]}, "run_times": {"this_property": ["r²SCAN+SOC single point with band energies, 2 runs (28 atoms, 36 k-points): 23 s (bands at 30 k-points) and 38 s (bands at 54 k-points) on 16 vCPUs (AMD EPYC).", "r²SCAN+SOC single point with band energies (28 atoms, 36 k-points, bands at 103 k-points): 6.5 min on 16 vCPUs (Intel Xeon).", "BoltzTraP2, band interpolation and Boltzmann transport, 3 runs (28 atoms, 22 bands): from 9 s to 9 s (both of those: 161 irreducible k-points) on 4 vCPUs (AMD EPYC), summing to 27 s.", "BoltzTraP2, band interpolation and search for valleys (28 atoms, 22 bands, 64 irreducible k-points): 2 s on 4 vCPUs (AMD EPYC).", "Together these used 2.0 vCPU-hours."]}}